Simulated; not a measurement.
{"formula": "Mg2PN3", "space_group": "Cmc2_1", "property": "point defect", "of": {"defect": "S on N's site", "site": ["N", "8b", 0.1405, 0.1968, 0.5498]}, "method": {"name": "r²SCAN supercell at one k-point, searched from several starting structures in PBEsol, corrected for its size, and set against HSE06's band edges", "program": "VASP 6.6.1, with our DFT code for the band edges and the permittivity, and pydefect 0.10.1 for the correction", "known_error": "Twenty donors' levels were 0.15 eV from measured ones on average, but the seven deeper than 0.1 eV were 0.4 off and the worst 1.4; formation energies were 0.5 eV off for Schottky and Frenkel pairs, nearly all in halides, and a like calculation of neutral oxygen vacancies was 0.8 eV off."}, "notes": ["N₂ is taken as no richer than at 1000 K and 1 bar, and all else is at 0 K.", "The remaining notes are on the crystal's structure and ground state.", "The gap in r²SCAN is typically 20 to 30% too narrow, by our tests."], "caution": "Some of these results are doubtful; see the notes after them.", "structure": {"cell": {"a": 9.723, "b": 5.653, "c": 4.708}, "sites": [["Mg", "8b", 0.1633, 0.1662, 0], ["P", "4a", 0, 0.338, 0.478], ["N", "4a", 0, 0.3901, 0.1236], ["N", "8b", 0.1405, 0.1968, 0.5498]], "relaxed_in": "r²SCAN", "starting_structure": "a calculated one from the Materials Project"}, "values": {"host_band_gap_eV": 5.06, "stable_charges": [1, -1], "transition_levels": [{"charges": "+1/-1", "above_valence_band_eV": 3.38, "below_conduction_band_eV": 1.68}], "formation_energy_with_fermi_level_at_valence_band_top_eV": {"+1": 0.43, "0": 4.22, "-1": 7.19}, "formation_energy_with_fermi_level_in_mid_gap_eV": 2.96, "growth_for_these_energies": {"favours_the_defect": "most", "chemical_potentials_from_elements_at_0_K_eV": {"S": -1.92, "N": -1.25}, "in_equilibrium_with": ["solid MgP₄ from the Materials Project", "solid MgS from the Materials Project", "solid Mg₄P₆N₁₂S from the Materials Project"]}, "capture_of_a_carrier": {"charge_before": -1, "captures": "hole", "zero_phonon_line_eV": 2.97, "relaxation_energy_eV": 1.31, "mean_phonon_energy_meV": 73, "huang_rhys_factor": 17.9, "classical_barrier_to_nonradiative_capture_eV": 0.53, "emission_peak_if_radiative_eV": 1.66, "emission_width_at_300_K_eV": 0.77}}, "ground_state": {"method": "r²SCAN", "program": "our DFT code", "energy_above_hull_meV_per_atom": 0, "magnetic_order": "none"}, "notes_on_the_results": {"notes": ["Charges from +1 to −1 were calculated, in a supercell of 72 atoms whose images lie 9.7 Å apart. There, at one mean-value k-point, away from Γ, VASP relaxed ten defect structures with PBEsol, and then, with r²SCAN, the best at each charge that the defect held. A relaxation stops, often at its first step in the second functional, once it is predicted to gain under 4 meV more in the first or 8 meV in the second, and that gain is counted. One that runs out of steps may have up to 50 meV left. The size correction (after Kumagai and Oba) uses a static permittivity of 7.4 to 12.8 by axis. Of two sites it is on the one that is lowest at a charge of +1, by 1.43 eV in PBEsol. Its other charges were started only there, and on another site its levels may differ.", "Aligned by the mean electrostatic potential, HSE06's valence-band top lies 0.64 eV below r²SCAN's, and its conduction-band bottom 0.12 eV above r²SCAN's, whose gap is 4.30 eV with the supercell's settings. Unless it is said below, a deep level stays put while those edges move, so its depth changes by that edge's shift.", "The level (+1/−1) takes more than one electron at once (negative U), and there the charge 0 lies 0.42 eV higher.", "At a charge of +1, it has 1 P at 2.03 Å and 4 Mg at 2.33 to 2.72 Å, where N had 1 P at 1.62 Å and 4 Mg at 2.07 to 2.60 Å. At a charge of −1, it has 4 Mg at 2.23 to 2.49 Å, where N had 1 P at 1.62 Å and 4 Mg at 2.07 to 2.60 Å, and one P atom has moved 1.1 Å away from the defect's site.", "At a charge of −1 the defect can capture a hole from the valence-band top, which frees 2.97 eV. The atoms then move, by 2.6 amu^½ Å in mass-weighted distance, and give 1.31 eV to phonons, so the emission peaks at 1.66 eV. Of that relaxation, 0.26 eV is the correction for the cell's size, mostly for the ions' polarisation beyond it. The motion and its forces are only those within the cell. By the forces that set off that motion, the phonons' mean energy is 73 meV, and so the Huang–Rhys factor is 18. That makes the band 0.73 eV wide at half its height in the cold, and 0.77 eV at 300 K. The two states' parabolas cross 0.53 eV up, which is the classical barrier to capture without light. Any error in HSE06's gap passes into these energies. This capture is at the level (0/−1), 2.97 eV above the valence-band top and 2.10 eV below the conduction-band bottom. That isn't among the levels above, since the state at a charge of 0 misses being stable by 0.42 eV where it comes nearest. In that state, with one unpaired electron and 56% of the atoms' spin on one P and one N, it has 4 Mg at 2.29 to 2.59 Å and 1 P at 2.33 Å, where N had 1 P at 1.62 Å and 4 Mg at 2.07 to 2.60 Å. Stiff modes rule the phonons' mean energy, so the Huang–Rhys factor is a lower bound. In our tests in GaN, this method's emission peaks were 0.15 to 0.9 eV too low.", "Only the nearest neighbours are listed, so longer bonds may be left out. HSE06 often makes so wide a gap too narrow, by a few tenths of an eV or, in the widest, by over 2 eV, so levels may lie further from one edge or both than is given, and one just inside the true gap may be missed. The edges' error also passes into the formation energies of charged states, and of those with a shallow or localised carrier."]}, "run_times": {"this_property": ["Our DFT code, r²SCAN single point (12 atoms, 72 k-points): 4 s on 4 vCPUs (AMD EPYC).", "Our DFT code, HSE06 single point with band energies (12 atoms, 48 k-points, bands at 5 k-points): 20 s on 16 vCPUs (AMD EPYC).", "Our DFT code, r²SCAN single point with band energies (12 atoms, 126 k-points, bands at 4 k-points): 8 s on 4 vCPUs (AMD EPYC).", "Our DFT code, r²SCAN DFPT Γ-point phonons, permittivity and Born charges with their ground state (12 atoms, 72 k-points, further k-points of its own for the field's response): 19 s on 16 vCPUs (Intel Xeon).", "pydefect, finite-size charge corrections, 10 runs: 2 s each on 4 vCPUs (AMD EPYC), summing to 20 s.", "Its runs, timed or not, include those on the perfect crystal, and any on an element, but not those behind its hull of competing phases."]}}